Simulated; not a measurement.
{"formula": "Ta4Cr3Fe", "space_group": "Pmmm", "property": "relaxed structure and formation energy", "method": {"name": "r²SCAN", "program": "dft", "known_error": "On magnetic metals in our tests, it missed measured formation enthalpies by 0.08 eV per atom and volumes by 2% on average. Its competing phases and elements may have used any of our builds. Put on one zero, their energies agreed within 0.13 meV per atom in nine of ten, but about one magnetic run in fifty ended in another state."}, "notes": ["A learned potential took the relaxation's first steps, and DFT finished it. No distortion of lower symmetry was looked for, except any that an order of spins or orbitals brings, so the crystal may be unstable against one.", "The values with spin–orbit coupling rest on a further run, with no atom moved and the spins started along c. All the others leave it out.", "The hull is built from a list of measured and predicted phases of these elements, in the same method. Most of those were relaxed by a learned potential and then loosely by DFT, which in a few left the potential's cell as it was.", "In our tests the cohesive energies of 22 transition metals missed by 0.4 eV per atom on average, and a compound carries its elements' errors in proportion.", "The states at the Fermi level are averaged over about 0.1 eV.", "A label such as Ta1 counts that element's sites, in the structure's order.", "The formation energy is relative to bcc Ta, antiferromagnetic bcc Cr and ferromagnetic bcc Fe.", "Our list of phases has no other structure of this formula, so none was compared.", "r²SCAN puts the magnetic metals Cr, Fe and Co too low in energy beside many of their compounds, so one that has been made can seem unstable, most of all where that element is among its competing phases. In our tests, the formation energies of CoSb, Co₂P, Zr₂Co, HfCo₂, FeGe, FeSi and Cr₃Si lay about 0.1 to 0.2 eV per atom above measured ones, but those of Pt's alloys with Cr or Fe (CrPt₃, FePt, FePt₃ and Fe₃Pt) lay about as far below.", "r²SCAN can give a metal moments that are too large, or that the real one lacks, and can choose the wrong order."], "values": {"formation_energy_eV_per_atom": 0.041, "energy_above_hull_meV_per_atom": 68, "cohesive_energy_eV_per_atom": 5.83, "band_gap_eV": 0.0, "states_at_fermi_level_per_eV_per_atom": 0.61, "unenhanced_sommerfeld_coefficient_mJ_per_K2_per_mol_of_atoms": 1.43, "density_g_per_cm3": 13.31, "volume_Å3_per_atom": 14.59, "magnetic_order": "ferrimagnetic", "kind_of_order_is_decided_in_this_method": true, "net_moment_μB_per_formula_unit": 1.48, "formation_energy_with_spin_orbit_eV_per_atom": 0.031, "band_gap_with_spin_orbit_eV": 0.0, "states_at_fermi_level_with_spin_orbit_per_eV_per_atom": 0.59, "dimensions_of_bonding": 3, "is_polar": false, "nearest_neighbours_Å": {"Ta–Fe": 2.64, "Ta–Cr": 2.65}, "neighbours": {"Ta1": "8 Cr (4 at 2.67 and 4 at 2.68 Å) and 6 Ta (2 at 3.08 and 4 at 3.09 Å)", "Ta2": "4 Cr at 2.65 Å, 4 Fe at 2.67 Å and 6 Ta (4 at 3.06 and 2 at 3.08 Å)", "Ta3": "2 Fe at 2.64 Å, 6 Cr (4 at 2.67 and 2 at 2.68 Å) and 6 Ta (2 at 3.06, 2 at 3.08 and 2 at 3.09 Å)", "Cr1": "8 Ta (4 at 2.67 and 4 at 2.68 Å) and 6 Cr (2 at 3.08 and 4 at 3.09 Å)", "Cr2": "8 Ta (2 at 2.65, 4 at 2.67 and 2 at 2.68 Å), 2 Fe at 3.07 Å and 4 Cr (2 at 3.08 and 2 at 3.09 Å)", "Fe": "8 Ta (4 at 2.64 and 4 at 2.67 Å), 4 Cr at 3.07 Å and 2 Fe at 3.08 Å"}, "lowest_mixture_of_other_formulas": [{"formula": "Cr", "share_of_atoms": 0.375}, {"formula": "Ta", "space_group": "P-42_1m", "share_of_atoms": 0.354, "formation_energy_eV_per_atom": -0.01, "lies_below_the_elements_reference": true, "structure_is_from": "the Materials Project"}, {"formula": "Ta7Fe6", "space_group": "R-3m", "share_of_atoms": 0.271, "formation_energy_eV_per_atom": -0.089, "structure_is_from": "the Materials Project"}], "energy_above_that_mixture_meV_per_atom": 68}, "structure": {"cell": {"a": 3.083, "b": 4.355, "c": 8.689}, "sites": [["Ta", "1a", 0, 0, 0], ["Ta", "1c", 0, 0, 0.5], ["Ta", "2r", 0, 0.5, 0.2529], ["Cr", "1f", 0.5, 0.5, 0], ["Cr", "2s", 0.5, 0, 0.2518], ["Fe", "1h", 0.5, 0.5, 0.5]], "relaxed_in": "r²SCAN", "before_relaxation": {"source": "a calculated one from the Alexandria database", "space_group": "Pmmm", "cell": {"a": 3.081, "b": 4.365, "c": 8.734}, "sites": [["Ta", "1a", 0, 0, 0], ["Ta", "1c", 0, 0, 0.5], ["Ta", "2r", 0, 0.5, 0.251], ["Cr", "1f", 0.5, 0.5, 0], ["Cr", "2s", 0.5, 0, 0.2531], ["Fe", "1h", 0.5, 0.5, 0.5]]}}, "run_times": {"relaxation_and_ground_state": ["The learned potential PET-OMat, first guess at the structure, which DFT may not use (8 atoms): 7 s on 4 vCPUs (Intel Xeon).", "r²SCAN single point, 15 runs (8 atoms): from 10 s (378 k-points, light settings) to 40 s (378 k-points, spin-polarised, light settings) on 4 vCPUs (AMD EPYC), summing to 5.0 min.", "r²SCAN single point, 23 runs (spin-polarised): from 9 s (8 atoms, 704 k-points) to 46 s (16 atoms, 216 k-points, light settings) on 16 vCPUs (AMD EPYC), summing to 10 min.", "r²SCAN relaxation, 9 runs (spin-polarised): from 15 s (8 atoms, 324 k-points, 5 steps) to 29 s (16 atoms, 162 k-points, 5 steps) on 16 vCPUs (AMD EPYC), summing to 3.0 min.", "r²SCAN single point, 2 runs (8 atoms, spin-polarised, light settings): 53 s (324 k-points) and 59 s (360 k-points) on 4 vCPUs (AMD EPYC).", "r²SCAN single point (16 atoms, 352 k-points, spin-polarised): 46 s on 16 vCPUs (AMD EPYC).", "r²SCAN relaxation (16 atoms, 352 k-points, spin-polarised, 4 steps): 1.9 min on 16 vCPUs (AMD EPYC).", "r²SCAN single point with band energies (8 atoms, 704 k-points, bands at 336 k-points, spin-polarised): 26 s on 16 vCPUs (AMD EPYC).", "r²SCAN single point with density of states (8 atoms, 216 k-points, 1,728-point k-mesh for the density of states, spin-polarised): 15 s on 16 vCPUs (AMD EPYC).", "r²SCAN+SOC single point with density of states (8 atoms, 216 k-points, 1,728-point k-mesh for the density of states): 38 s on 16 vCPUs (AMD EPYC).", "Together these used 5.0 vCPU-hours."]}}